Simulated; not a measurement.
{"formula": "BiAuF8", "space_group": "P2_1/m", "property": "Mössbauer parameters", "of": {"nucleus": "197Au"}, "method": {"name": "r²SCAN+rVV10", "program": "dft", "known_error": "Those of linear gold(I) were 11 to 38% too small, and those of square-planar gold(III) up to 1.9 mm/s off, most of all where the measured one is near zero."}, "notes": ["Spin–orbit coupling is left out, which can move the gradients at and beside Bi and Au. In our tests it moved some heavy elements' by next to nothing, and Bi's in Bi₂Se₃ by over half.", "The remaining notes are on the crystal's structure and ground state.", "In our tests on compounds of Rh, Ir, Pd, Pt or Au with oxygen or a halogen, the gap in r²SCAN+rVV10 was typically 30 to 50% narrower than HSE06's, which may itself be too wide."], "structure": {"cell": {"a": 6.25, "b": 6.567, "c": 7.088, "beta": 105.66}, "sites": [["Bi", "2e", 0.0785, 0.25, 0.4196], ["Au", "2e", 0.6973, 0.25, 0.8078], ["F", "2e", 0.4404, 0.25, 0.8982], ["F", "2e", 0.5081, 0.25, 0.5467], ["F", "2e", 0.8863, 0.25, 0.0713], ["F", "2e", 0.9712, 0.25, 0.7278], ["F", "4f", 0.1977, 0.5326, 0.6037], ["F", "4f", 0.2958, 0.0412, 0.1957]], "relaxed_in": "r²SCAN+rVV10", "starting_structure": "a guess, made by putting other elements into another crystal's structure, and relaxing or resizing it with learned potentials"}, "values": {"sites": {"Au": {"isomer_shift_mm_per_s": null, "quadrupole_splitting_mm_per_s": 0.48, "Vzz_1e21_V_per_m2": 4.19, "asymmetry": 0.66, "Vzz_axis": "towards a neighbouring F"}}}, "ground_state": {"method": "r²SCAN+rVV10", "program": "dft", "energy_above_hull_meV_per_atom": 0, "magnetic_order": "none"}, "notes_on_the_results": {"notes": ["The parameters are for atoms at rest. Velocities are for the γ ray of 77.3 keV. The splitting has the sign of eQVzz, for the ground level's tabulated quadrupole moment Q of +547 mb (Stone, IAEA, INDC(NDS)-0833, 2021).", "At Au the isomer shift comes out as +0.44 mm/s.", "By Löwdin's projections in the DFT code, Au's d orbitals hold 8.24 electrons, and dxy + dx²−y² − (dxz + dyz)/2 − dz² is 0.00, with z along the axis of Vzz. These counts move charge from anions to cations, so they compare only between sites with like neighbours, and to about 0.03 electron. A positive imbalance makes Vzz more positive, but uneven p orbitals, which aren't counted, often outweigh it.", "The isomer shift is against a source in Pt, from the density at the nucleus by a straight line that is fitted to the measured shifts of 12 sites. It misses those by nearly a fifth of their range, so the shift isn't given as a value."]}, "run_times": {"this_property": ["r²SCAN+rVV10 single point with electric field gradients (20 atoms, 150 k-points): 58 s on 4 vCPUs (Intel Xeon).", "r²SCAN+rVV10 single point (20 atoms, 150 k-points): 15 s on 16 vCPUs (AMD EPYC).", "Together these used 7.9 vCPU-minutes."]}}